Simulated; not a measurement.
{"formula": "Na2WF7", "space_group": "C2/c", "property": "relaxed structure and formation energy", "method": {"name": "r²SCAN+U (U = 3 eV on W)", "program": "dft", "known_error": "On oxides and halides with a U in our tests, it missed measured formation enthalpies by 0.03 eV per atom and volumes by 1% on average. Its competing phases and elements may have used any of our builds. Put on one zero, their energies agreed within 0.13 meV per atom in nine of ten, but about one magnetic run in fifty ended in another state."}, "notes": ["A learned potential took the relaxation's first steps, and DFT finished it. No distortion of lower symmetry was looked for, except any that an order of spins or orbitals brings, so the crystal may be unstable against one.", "The values with spin–orbit coupling rest on a further run, with no atom moved and the spins started along c. All the others leave it out.", "The hull is built from a list of measured and predicted phases of these elements, in the same method. Most of those were relaxed by a learned potential and then loosely by DFT, which in a few left the potential's cell as it was.", "The energies of the metals with a U, and of O₂, F₂ and Cl₂, each have a shift that is fitted to measured formation enthalpies.", "In our tests on fluorides of Cr and Co, the method favoured the metal's higher valence by about 0.2 eV per metal atom, which bears on the energy above the hull.", "A label such as F1 counts that element's sites, in the structure's order.", "The formation energy is relative to bcc Na, W's fitted energy and F₂'s fitted energy.", "Our list of phases has no other structure of this formula, so none was compared.", "The formation energy isn't corrected for spin–orbit coupling.", "The gap in r²SCAN+U may be too narrow, but a U on Mo or W can also open a gap in a crystal that is really a metal.", "The magnetic orders were compared without spin–orbit coupling, which is strong on W, and can change which is lowest.", "r²SCAN+U can choose the wrong magnetic order, or give one to a crystal that really has none.", "A U can give moments to a compound with one d electron that really has none, as it does the metal SrVO₃, and VO₂, whose ions really pair."], "caution": "Some of these results are doubtful; see the notes after them.", "structure": {"cell": {"a": 12.35, "b": 6.201, "c": 8.547, "beta": 126.81}, "sites": [["Na", "8f", 0.1891, 0.0871, 0.2891], ["W", "4e", 0, 0.629, 0.25], ["F", "4e", 0, 0.9482, 0.25], ["F", "8f", 0.0857, 0.3249, 0.0252], ["F", "8f", 0.1228, 0.3798, 0.3804], ["F", "8f", 0.1634, 0.2963, 0.7768]], "relaxed_in": "r²SCAN+U (U = 3 eV on W)", "before_relaxation": {"source": "a calculated one from the Alexandria database", "space_group": "C2/c", "cell": {"a": 12.629, "b": 6.319, "c": 8.837, "beta": 126.88}, "sites": [["Na", "8f", 0.1924, 0.0896, 0.2895], ["W", "4e", 0, 0.6353, 0.25], ["F", "4e", 0, 0.951, 0.25], ["F", "8f", 0.0825, 0.3149, 0.0212], ["F", "8f", 0.1187, 0.3827, 0.3685], ["F", "8f", 0.161, 0.2822, 0.767]]}}, "values": {"formation_energy_eV_per_atom": -2.927, "energy_above_hull_meV_per_atom": 27, "band_gap_eV": 2.03, "gap_is_direct": false, "least_direct_gap_eV": 2.06, "density_g_per_cm3": 4.6, "volume_Å3_per_atom": 13.1, "magnetic_order": "antiferromagnetic", "kind_of_order_is_decided_in_this_method": false, "net_moment_μB_per_formula_unit": 0.0, "band_gap_with_spin_orbit_eV": 2.02, "dimensions_of_bonding": 3, "is_polar": false, "nearest_neighbours_Å": {"W–F": 1.94, "Na–F": 2.31}, "neighbours": {"Na": "7 F (6 at 2.31 to 2.39 and 1 at 2.76 Å)", "W": "7 F (2 at 1.94, 2 at 1.95 and 3 at 1.98 Å)", "F1": "1 W at 1.98 Å and 2 Na at 2.32 Å", "F2": "1 W at 1.94 Å and 2 Na at 2.33 and 2.76 Å", "F3": "1 W at 1.98 Å and 2 Na at 2.31 and 2.36 Å", "F4": "1 W at 1.95 Å and 2 Na at 2.32 and 2.39 Å"}, "shortest_distances_of_other_pairs_Å": {"Na–W": 3.56, "Na–Na": 3.58}, "lowest_mixture_of_other_formulas": [{"formula": "Na3WF8", "space_group": "C2/c", "share_of_atoms": 0.6, "formation_energy_eV_per_atom": -2.991, "structure_is_by_analogy": true}, {"formula": "NaWF6", "space_group": "Immm", "share_of_atoms": 0.4, "formation_energy_eV_per_atom": -2.898, "structure_is_by_analogy": true}], "energy_above_that_mixture_meV_per_atom": 27}, "notes_on_the_results": {"notes": ["The lowest orders that were compared lie within 1 meV per magnetic atom of each other, so in this method the crystal would order only below about 10 K, if at all, unless other pairs of spins couple more strongly.", "Through its 7 F, Na shares edges with 3 Na and 2 W, and corners with 1 Na and 3 W. Through its 7 F, W shares edges with 4 Na, and corners with 6 Na.", "The magnetic order is undecided, since the lowest states are too close to rank with confidence.", "The gap depends on the order: in r²SCAN+U and on the same k-points, another state, with a net moment of 1.0 μB per formula unit, has a gap that is 0.18 eV narrower.", "Occupations of the d shells' natural orbitals, out of 1 for each spin, with U = 3 eV on W: W, majority 0.97, 0.31, 0.29, 0.28, 0.24 and minority 0.30, 0.28, 0.27, 0.22, 0.17.", "The electrons with a U may settle in several states, and this is the lowest that a search found in this cell.", "The band gap is indirect, from the zone-boundary point k = (1, 0, 0) to a point near k = (0, 0.54, 0). The least direct gap lies at a point near k = (0, 0.67, 0). Here k is in the reciprocal axes of the conventional cell."]}, "run_times": {"relaxation_and_ground_state": ["The learned potential PET-MAD, first guess at the structure, which DFT may not use (20 atoms): 18 s on 4 vCPUs (AMD EPYC).", "r²SCAN+U single point, 9 runs (20 atoms): from 14 s (36 k-points, light settings) to 43 s (24 k-points, spin-polarised, light settings) on 4 vCPUs (Intel Xeon), summing to 4.5 min.", "r²SCAN+U single point, 10 runs (spin-polarised): from 10 s (40 atoms, 18 k-points, light settings) to 24 s (20 atoms, 144 k-points) on 16 vCPUs (Intel Xeon), summing to 2.9 min.", "r²SCAN+U search for the lowest filling of the orbitals, 2 runs (20 atoms, 16 k-points, spin-polarised, light settings): 65 s to 3.5 min each on 4 vCPUs (Intel Xeon).", "r²SCAN+U relaxation (20 atoms, 36 k-points, spin-polarised, 7 steps): 14 s on 16 vCPUs (Intel Xeon).", "r²SCAN+U single point with band energies, 3 runs (20 atoms, spin-polarised): from 16 s (30 k-points, bands at 13 k-points) to 48 s (144 k-points, bands at 51 k-points) on 16 vCPUs (Intel Xeon), summing to 1.8 min.", "r²SCAN+U+SOC single point with band energies (20 atoms, 30 k-points, bands at 13 k-points): 28 s on 16 vCPUs (Intel Xeon).", "Together these used 2.1 vCPU-hours."]}}